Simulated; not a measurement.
{"material": "amorphous Hf₀.₇Ca₀.₃O₁.₇ on 4H-SiC", "family": "amorphous insulators on GaN and silicon carbide", "design": {"channel": "4H-SiC", "host": "Hf", "guest": "Ca", "share": 0.3, "nitrogen": 0}, "what": "one cell of amorphous Hf₀.₇Ca₀.₃O₁.₇", "formula": "Ca11Hf26O63", "method": "Quenched from the melt with the learned potential PET-MAD, which also gave the vibrations, and relaxed with its cell in r²SCAN (our DFT code). The gap with vibrations is from one snapshot, so its difference from the gap at rest is noisy. A gap is at Γ. It passes over one filled level for every 20 anions, and up to as many empty ones that are spread over fewer than ten atoms. The optical permittivity is from r²SCAN in VASP.", "check_against_measurements": {"summary": "Barriers for holes were compared with 18 photoemission values from three groups, mostly of simple oxides on GaN. A change of insulator within one group's values was 0.63 eV off, against 1.03 eV for predicting no change, but among the metal oxides alone it was hardly better than predicting no change. Barriers for electrons failed the same check (1.6 eV off, no better than no change), and oxynitrides, the interface's own dipole and the other properties are unchecked.", "properties": {"barrier for holes": {"bar": "missed, with an error in a change of 0.63 eV, where 0.5 was allowed and predicting no change gives 1.03", "least_change_taken_as_resolved": "0.65 eV"}}, "failed": {"barrier for electrons": "an error in a change of 1.63 eV, against a bar of 0.50 and 1.60 for predicting no change"}}, "known_limit": "Against 12 measured cases on GaN and SiC, ten of this method's conduction edges were within about 0.8 eV, as often high as low. MgO's was about 3 eV too low, and that of an oxide of Al and Ti 1.5 eV too high. So a change in the barrier for electrons between insulators was no better than predicting none.", "caveats": ["By our own rule, a cell is partly crystallised if its cations' strongest Bragg peak is over half a perfect crystal's. Glassy ones have 0.15 to 0.4 of it, and some lie between.", "The hybrid's gaps of these glasses can miss those of real films by about 2 eV either way. Silica's is 9.9 eV against a measured 8.9 (Afanas'ev and Stesmans, 2000), and MgO's barriers on GaN are 2.3 eV for holes and 0.1 for electrons, against a measured 1.2 and 2.8 (Supardan and colleagues, 2019)."], "quench_ps": 13.8, "partly_crystallised": false, "density_g_cm3": 7.432, "optical_permittivity_zz": 3.822, "gap_ev": {"r2scan": 4.742, "hse06": 5.803, "dielectric_dependent_pbe0": 6.662, "dielectric_dependent_pbe0_with_vibrations": 6.344}, "cations": {"Ca": {"anions_around": 6.273, "median_bond_angstrom": 2.405}, "Hf": {"anions_around": 6.192, "median_bond_angstrom": 2.105}}, "largest_force_left_ev_angstrom": 0.018, "structure_from_learned_potential": {"lattice_angstrom": [[11.101, 0.0, 0.0], [0.0, 11.101, 0.0], [0.0, 0.0, 11.101]], "sites_fractional": [["O", 0.1171, 0.9799, 0.0058], ["Ca", 0.2014, 0.2943, 0.1222], ["Hf", 0.4509, 0.0656, 0.0244], ["Hf", 0.6664, 0.3854, 0.3115], ["O", 0.2664, 0.4988, 0.1515], ["O", 0.0754, 0.2692, 0.7331], ["O", 0.6687, 0.5383, 0.6692], ["Ca", 0.9297, 0.1663, 0.6365], ["Ca", 0.8132, 0.9063, 0.8031], ["Hf", 0.0921, 0.8455, 0.8604], ["O", 0.4833, 0.9099, 0.9376], ["O", 0.5498, 0.0677, 0.164], ["Hf", 0.1782, 0.8831, 0.5301], ["Hf", 0.7886, 0.5169, 0.0812], ["O", 0.482, 0.7191, 0.1135], ["O", 0.8053, 0.6973, 0.1468], ["O", 0.8331, 0.4399, 0.252], ["O", 0.0901, 0.5138, 0.7406], ["Hf", 0.026, 0.6531, 0.6188], ["O", 0.3326, 0.9541, 0.1215], ["Hf", 0.4058, 0.3198, 0.4091], ["Ca", 0.6471, 0.7285, 0.2859], ["O", 0.4438, 0.4634, 0.9592], ["O", 0.7295, 0.2207, 0.6729], ["O", 0.4295, 0.6109, 0.6817], ["Hf", 0.4476, 0.5196, 0.1362], ["O", 0.0208, 0.0072, 0.7951], ["Hf", 0.557, 0.561, 0.8118], ["O", 0.0493, 0.533, 0.2824], ["Hf", 0.219, 0.5148, 0.3339], ["O", 0.3216, 0.4683, 0.4964], ["O", 0.5037, 0.2788, 0.5652], ["Hf", 0.9389, 0.458, 0.4149], ["O", 0.8456, 0.3844, 0.7945], ["O", 0.1502, 0.7732, 0.6931], ["O", 0.5731, 0.1858, 0.9441], ["O", 0.1257, 0.1296, 0.2113], ["Hf", 0.987, 0.1012, 0.9636], ["O", 0.7747, 0.3779, 0.4665], ["O", 0.5545, 0.4542, 0.4439], ["O", 0.636, 0.755, 0.7795], ["Hf", 0.6556, 0.367, 0.6019], ["Hf", 0.0006, 0.4048, 0.8612], ["O", 0.4247, 0.1389, 0.3875], ["O", 0.5769, 0.3742, 0.7868], ["O", 0.2302, 0.7633, 0.1716], ["Ca", 0.9054, 0.902, 0.4243], ["O", 0.0498, 0.7678, 0.4801], ["O", 0.6677, 0.5955, 0.9553], ["Ca", 0.2152, 0.0986, 0.7653], ["O", 0.0548, 0.0181, 0.5241], ["O", 0.2949, 0.379, 0.7627], ["Hf", 0.5916, 0.0361, 0.3437], ["O", 0.5085, 0.8761, 0.3161], ["O", 0.27, 0.2301, 0.5523], ["O", 0.6276, 0.5297, 0.1943], ["O", 0.3305, 0.2027, 0.9896], ["O", 0.8719, 0.6011, 0.5154], ["O", 0.0026, 0.8616, 0.2255], ["Hf", 0.6016, 0.7714, 0.9704], ["O", 0.9449, 0.8273, 0.9681], ["O", 0.6749, 0.2065, 0.3092], ["O", 0.4159, 0.1438, 0.759], ["O", 0.4321, 0.6931, 0.8911], ["O", 0.1029, 0.5176, 0.5056], ["Hf", 0.1503, 0.9605, 0.1839], ["Hf", 0.3527, 0.8033, 0.3039], ["Hf", 0.327, 0.8011, 0.008], ["Hf", 0.4334, 0.1084, 0.578], ["O", 0.0502, 0.2686, 0.977], ["Ca", 0.0537, 0.6626, 0.1158], ["Hf", 0.4514, 0.609, 0.5033], ["O", 0.3908, 0.6143, 0.3139], ["Ca", 0.2713, 0.5762, 0.8196], ["O", 0.2693, 0.9021, 0.8611], ["Ca", 0.1455, 0.162, 0.4053], ["O", 0.2301, 0.9326, 0.3572], ["O", 0.3109, 0.9765, 0.6192], ["Ca", 0.72, 0.1608, 0.1133], ["O", 0.7905, 0.8735, 0.5877], ["O", 0.2361, 0.3378, 0.3263], ["Hf", 0.7205, 0.2628, 0.8556], ["O", 0.7163, 0.8999, 0.9976], ["O", 0.9008, 0.7153, 0.7302], ["O", 0.9544, 0.516, 0.0007], ["O", 0.5743, 0.0184, 0.525], ["O", 0.8916, 0.0583, 0.105], ["O", 0.8273, 0.12, 0.8758], ["Hf", 0.1709, 0.3714, 0.6142], ["O", 0.3294, 0.7537, 0.4837], ["O", 0.1777, 0.7042, 0.9496], ["O", 0.7458, 0.9273, 0.2829], ["Hf", 0.4214, 0.2954, 0.8592], ["Hf", 0.8498, 0.8769, 0.1242], ["Ca", 0.426, 0.8383, 0.7332], ["O", 0.6091, 0.6973, 0.4871], ["O", 0.4746, 0.3662, 0.242], ["O", 0.7485, 0.3465, 0.0226], ["O", 0.0188, 0.3077, 0.4929], ["Hf", 0.7442, 0.7069, 0.6173]]}, "structure_after_r2scan": {"lattice_angstrom": [[11.293, 0.39, 0.296], [0.39, 10.955, -0.073], [0.296, -0.073, 11.02]], "sites_fractional": [["O", 0.1145, 0.9802, 0.0096], ["Ca", 0.1708, 0.307, 0.1293], ["Hf", 0.4425, 0.0718, 0.0327], ["Hf", 0.6783, 0.3817, 0.304], ["O", 0.2776, 0.5016, 0.1488], ["O", 0.0873, 0.2728, 0.7271], ["O", 0.6784, 0.5281, 0.6699], ["Ca", 0.95, 0.1716, 0.6339], ["Ca", 0.804, 0.9066, 0.8012], ["Hf", 0.0952, 0.8531, 0.8561], ["O", 0.4761, 0.9169, 0.934], ["O", 0.5379, 0.0633, 0.1694], ["Hf", 0.1769, 0.8864, 0.5313], ["Hf", 0.7936, 0.5159, 0.0775], ["O", 0.468, 0.7241, 0.1107], ["O", 0.8225, 0.6913, 0.1448], ["O", 0.8413, 0.4398, 0.2459], ["O", 0.0861, 0.5185, 0.7338], ["Hf", 0.0193, 0.657, 0.6122], ["O", 0.3236, 0.9588, 0.1223], ["Hf", 0.4227, 0.3157, 0.4058], ["Ca", 0.6653, 0.7247, 0.2964], ["O", 0.4542, 0.4658, 0.9575], ["O", 0.7494, 0.2236, 0.6763], ["O", 0.437, 0.6073, 0.6776], ["Hf", 0.4557, 0.52, 0.1368], ["O", 0.028, 0.0207, 0.7926], ["Hf", 0.5573, 0.5587, 0.8131], ["O", 0.0623, 0.504, 0.2702], ["Hf", 0.2265, 0.5116, 0.3331], ["O", 0.3271, 0.4713, 0.4946], ["O", 0.5157, 0.2653, 0.5607], ["Hf", 0.9436, 0.4512, 0.4067], ["O", 0.8503, 0.3788, 0.8188], ["O", 0.1426, 0.7679, 0.6906], ["O", 0.5644, 0.1894, 0.9481], ["O", 0.1135, 0.136, 0.2209], ["Hf", 0.971, 0.0938, 0.9692], ["O", 0.7837, 0.3698, 0.4576], ["O", 0.5611, 0.4493, 0.4424], ["O", 0.6309, 0.758, 0.7787], ["Hf", 0.6584, 0.3576, 0.5957], ["Hf", 0.0076, 0.3993, 0.8581], ["O", 0.4223, 0.1317, 0.3889], ["O", 0.5742, 0.368, 0.7802], ["O", 0.2273, 0.7676, 0.1716], ["Ca", 0.906, 0.9111, 0.4253], ["O", 0.053, 0.7744, 0.4789], ["O", 0.6666, 0.5948, 0.9548], ["Ca", 0.2139, 0.1119, 0.8039], ["O", 0.0507, 0.0241, 0.5145], ["O", 0.2916, 0.3859, 0.7691], ["Hf", 0.5835, 0.0263, 0.3482], ["O", 0.5111, 0.8671, 0.3112], ["O", 0.2836, 0.2404, 0.5492], ["O", 0.6335, 0.539, 0.1988], ["O", 0.3214, 0.2152, 0.9968], ["O", 0.8752, 0.6018, 0.5056], ["O", 0.9978, 0.858, 0.2225], ["Hf", 0.5935, 0.7749, 0.9707], ["O", 0.9371, 0.8597, 0.955], ["O", 0.664, 0.2003, 0.3154], ["O", 0.4129, 0.1409, 0.7677], ["O", 0.4298, 0.696, 0.8865], ["O", 0.105, 0.5218, 0.4947], ["Hf", 0.1391, 0.9619, 0.1892], ["Hf", 0.3578, 0.8039, 0.2912], ["Hf", 0.3192, 0.8047, 0.0037], ["Hf", 0.4226, 0.1093, 0.5861], ["O", 0.0488, 0.2521, 0.9677], ["Ca", 0.0613, 0.653, 0.1212], ["Hf", 0.4525, 0.6106, 0.4984], ["O", 0.3909, 0.6123, 0.3105], ["Ca", 0.2661, 0.5912, 0.7988], ["O", 0.2675, 0.9016, 0.8529], ["Ca", 0.1746, 0.1556, 0.4054], ["O", 0.2284, 0.9365, 0.355], ["O", 0.2931, 0.989, 0.621], ["Ca", 0.6997, 0.1507, 0.1092], ["O", 0.7868, 0.8685, 0.5849], ["O", 0.2575, 0.334, 0.3224], ["Hf", 0.7171, 0.2668, 0.8617], ["O", 0.7053, 0.8918, 0.0124], ["O", 0.8865, 0.7076, 0.7292], ["O", 0.966, 0.5073, 0.0069], ["O", 0.5559, 0.9953, 0.5302], ["O", 0.8804, 0.0595, 0.1203], ["O", 0.8104, 0.1116, 0.8923], ["Hf", 0.174, 0.3795, 0.6086], ["O", 0.3325, 0.7614, 0.4808], ["O", 0.1741, 0.7103, 0.9495], ["O", 0.7437, 0.92, 0.2887], ["Hf", 0.4179, 0.3014, 0.8642], ["Hf", 0.8469, 0.876, 0.1265], ["Ca", 0.4352, 0.8494, 0.7266], ["O", 0.6068, 0.6926, 0.492], ["O", 0.4919, 0.3677, 0.2372], ["O", 0.7368, 0.3433, 0.038], ["O", 0.0333, 0.3113, 0.493], ["Hf", 0.7394, 0.7031, 0.6164]]}, "run_times": ["r²SCAN and HSE06 on the channel's crystal in our DFT code (8 atoms): 8 s on 16 vCPUs (Intel Xeon).", "melt, quench and vibrations of the glass with PET-MAD, 6 runs (100 atoms): 1,491 to 6,026 s each on 4 vCPUs (AMD EPYC).", "r²SCAN relaxation of the glass in our DFT code, 6 runs (100 atoms): 121 to 696 s each on 16 vCPUs (AMD EPYC).", "levels of the glass in our DFT code, once with HSE06 and twice with dielectric-dependent PBE0, 6 runs (100 atoms): 595 to 1,280 s each on 16 vCPUs (AMD EPYC, Intel Xeon).", "melt and quench of the insulator on the channel with PET-MAD, 10 runs (277 atoms): 657 to 1,411 s each on 16 vCPUs (AMD EPYC, Intel Xeon).", "r²SCAN relaxation of the stack in our DFT code, 10 runs (373 atoms): 231 to 548 s each on 16 vCPUs (AMD EPYC, Intel Xeon)."]}